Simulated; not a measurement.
{"formula": "LiTaO3", "space_group": "R3c", "property": "a dopant's or impurity's charge states, levels and formation energy", "of": {"defect": "Ba on Ta's site"}, "series": ["Guests on Ta's site in LiTaO3 (R3c)", "Ba on Ta's site in different crystals"], "results": {"r²SCAN": {"method": {"name": "r²SCAN supercell at one k-point, searched from several starting structures in PBEsol, corrected for its size, and set against HSE06's band edges, with the energies of the states that are stable or nearly so from a larger supercell of 190 atoms", "program": "VASP 6.6.1 for the supercells and the alignment of the band edges, and our DFT code for the host's permittivities, gap in HSE06 and competing phases, with our own scripts for the search, the relaxations and the size correction", "known_error": "As it's run here, against 16 measured levels of s and p elements on a site (12 in Si or Ge), this method was 0.09 eV off on average, or 7% of the gap (34% at worst), where guessing mid-gap is 31% off. That passed our mark. It gave no value for 2 more. The tests of the method as it's run here weren't blind: the calculation, and our rules for which values count, were refined after results on those cases had been seen, though nothing was fitted to them. Formation energies were checked only for 8 interstitial 3d metals in Si, and were 0.43 eV (16%) from measured ones on average, and mostly too low.", "formation_energies": "They are VASP's, all raised by 0.03 eV, which is our DFT code's difference from it on single points at a charge of −3, each with its own elements. That is because VASP's PAW files here are lighter. At a charge of +3 the shifted energy still lies about 0.16 eV above our DFT code's."}, "values": {"host_band_gap_in_HSE06_eV": 5.44, "stable_charges": [3, 1, -1, -3], "further_charges_may_be_stable": true, "transition_levels": [{"charges": "+3/+1", "above_valence_band_eV": 1.52, "below_conduction_band_eV": 3.92}, {"charges": "+1/-1", "above_valence_band_eV": 1.57, "below_conduction_band_eV": 3.87}, {"charges": "-1/-3", "above_valence_band_eV": 2.12, "below_conduction_band_eV": 3.32}], "formation_energy_with_fermi_level_at_valence_band_top_eV": {"+3": 2.57, "+2": 4.17, "+1": 5.61, "0": 7.3, "-1": 8.75, "-3": 12.98}, "formation_energy_with_fermi_level_in_mid_gap_eV": 4.83, "growth_for_these_energies": {"favours_the_defect": "most", "chemical_potentials_from_elements_at_0_K_eV": {"Ba": -5.95, "Ta": -8.49}, "in_equilibrium_with": ["O₂ gas at 1000 K and 1 bar", "solid Li₃TaO₄ (structure from our own calculations)", "solid BaTa₂O₆ (structure by analogy)"]}}, "bader_charges": {"method": "Bader's partition of r²SCAN's density in our DFT code, on VASP's structures and spins, in units of e. They are usually much smaller than formal charges.", "by_the_cell's_charge": {"+3": {"guest": 1.64, "atom_that_it_replaces": 3.05, "nearest_neighbours": [{"element": "O", "count": 6, "mean_charge": -0.99, "in_the_perfect_crystal": -1.32}]}, "+1": {"guest": 1.61, "atom_that_it_replaces": 3.05, "nearest_neighbours": [{"element": "O", "count": 6, "mean_charge": -1.09, "in_the_perfect_crystal": -1.32}]}, "−1": {"guest": 1.57, "atom_that_it_replaces": 3.05, "nearest_neighbours": [{"element": "O", "count": 6, "mean_charge": -1.2, "in_the_perfect_crystal": -1.32}]}, "−3": {"guest": 1.53, "atom_that_it_replaces": 3.05, "nearest_neighbours": [{"element": "O", "count": 6, "mean_charge": -1.3, "in_the_perfect_crystal": -1.32}]}}}, "second_code": {"method": "Our DFT code repeated the stable states in r²SCAN as single points on VASP's structures and spins, with its own PAW files and its own energies of the elements. It then searched each for a lower electronic state, with the spin free and the atoms held. The structures, the band edges, any change in a larger supercell and any hydrogen-like estimate are taken from the first calculation, so those aren't checked.", "levels_above_valence_band": {"(+3/+1)": {"VASP_eV": 1.52, "dft_eV": 1.54, "difference_as_percent_of_the_gap": 0.3}, "(+1/−1)": {"VASP_eV": 1.57, "dft_eV": 1.59, "difference_as_percent_of_the_gap": 0.5}, "(−1/−3)": {"VASP_eV": 2.12, "dft_eV": 2.15, "difference_as_percent_of_the_gap": 0.7}}, "formation_energy_from_the_elements_in_mid_gap": {"VASP_eV": 7.34, "dft_eV": 7.37, "difference_as_percent": 0.4}, "search_by_charge": {"+3": "It found no state more than 0.05 eV lower.", "+1": "It found no state more than 0.05 eV lower.", "−1": "It found no state more than 0.05 eV lower.", "−3": "It found no state more than 0.05 eV lower."}}, "g0w0": {"method": "Our DFT code ran G₀W₀ from r²SCAN, without spin–orbit coupling, on the host's own cell, with a k-mesh of 3×3×3, and on the defect's closed shells, with the supercell's 80 sites and one k-point. A closed shell's quasiparticle gives the level with the atoms held, and our own code corrects that for the cell's size, taking its charge as a point. VASP's energy of the relaxation that follows is added where an electron leaves, and subtracted where one arrives. A level that takes several electrons at once is the mean of its steps. These levels weren't converged in the cell's size or checked against measurements, and a d or f level can depend strongly on the functional from which G₀W₀ starts.", "host's_gap_eV": 5.8, "levels": {"(+3/+1)": {"r²SCAN's_level_as_percent_of_HSE06's_gap": 28, "G₀W₀'s_level_above_its_valence_band_eV": 1.62, "as_percent_of_its_gap": 28, "steps": [{"from_charge": 3, "to_charge": 2, "G₀W₀'s_level_with_the_atoms_held_eV": 5.41, "r²SCAN's_relaxation_energy_eV": 3.34, "change_in_a_larger_supercell_eV": 0.09}, {"from_charge": 1, "to_charge": 2, "G₀W₀'s_level_with_the_atoms_held_eV": 0.18, "r²SCAN's_relaxation_energy_eV": 0.73, "change_in_a_larger_supercell_eV": 0.17}]}, "(+1/−1)": {"r²SCAN's_level_as_percent_of_HSE06's_gap": 29, "no_value_in_G₀W₀": "Some of the charge went to a band."}}}}, "HSE06": {"method": {"name": "HSE06 supercell at one k-point, with the atoms relaxed from where r²SCAN left them after a search in PBEsol, and corrected for its size, with r²SCAN's changes of energy in a larger supercell of 190 atoms", "program": "Our DFT code, after the semilocal runs in VASP 6.6.1, with our own scripts for the search, the relaxations and the size correction", "known_error": "As it's run here, against 18 measured levels of s and p elements on a site (13 in Si or Ge), this method was 0.08 eV off on average, or 9% of the gap (36% at worst), and mostly too high, where guessing mid-gap is 32% off. That passed our mark. The tests of the method as it's run here weren't blind: the calculation, and our rules for which values count, were refined after results on those cases had been seen, though nothing was fitted to them."}, "values": {"host_band_gap_eV": 5.43, "stable_charges": [3, 1, -1, -3], "transition_levels": [{"charges": "+3/+1", "above_valence_band_eV": 1.6, "below_conduction_band_eV": 3.83}, {"charges": "+1/-1", "above_valence_band_eV": 1.69, "below_conduction_band_eV": 3.74}, {"charges": "-1/-3", "above_valence_band_eV": 2.25, "below_conduction_band_eV": 3.18}], "further_charges_may_be_stable": true}}, "DD-RSH-CAM": {"method": {"name": "DD-RSH-CAM supercell at one k-point, with the atoms relaxed from where r²SCAN left them after a search in PBEsol, and corrected for its size, with r²SCAN's changes of energy in a larger supercell of 190 atoms", "program": "Our DFT code, after the semilocal runs in VASP 6.6.1, with our own scripts for the search, the relaxations and the size correction", "known_error": "As it's run here, against 16 measured levels of s and p elements on a site (13 in Si or Ge), this method was 0.10 eV off on average, or 10% of the gap (42% at worst), and mostly too high, where guessing mid-gap is 31% off. That passed our mark. It gave no value for 2 more. The tests of the method as it's run here weren't blind: the calculation, and our rules for which values count, were refined after results on those cases had been seen, though nothing was fitted to them."}, "values": {"host_band_gap_eV": 6.54, "stable_charges": [3, 1, -1, -3], "transition_levels": [{"charges": "+3/+1", "below_conduction_band_eV": 4.14}, {"charges": "+1/-1", "above_valence_band_eV": 2.5, "below_conduction_band_eV": 4.04}, {"charges": "-1/-3", "above_valence_band_eV": 3.08, "below_conduction_band_eV": 3.47}], "further_charges_may_be_stable": true}}}, "formation_energy_from_the_elements_in_mid_gap": {"about": "The guest comes from its element at 0 K, and any atom that it replaces returns to its own, so no compound limits their chemical potentials. The Fermi level is in the middle of HSE06's gap, and each method has its own lowest charge there. The elements have r²SCAN's structures and magnetic orders in each method, but for weak moments and moves worth under 0.05 eV, and any change that r²SCAN found in a larger supercell is added in each. Unless it's noted otherwise, the r²SCAN and rev-vdW-DF2 values are VASP's, shifted by our DFT code's difference from it on single points in r²SCAN. The HSE06 value comes from the same code and supercells as its levels, with no dispersion forces. The rev-vdW-DF2 value comes from single points in VASP on r²SCAN's structures and spins, at each charge within 0.5 eV of the lowest in r²SCAN. HSE06's and rev-vdW-DF2's formation energies haven't been checked against measurements. HSE06's value rests on elemental Ta, and a hybrid is poorly suited to a metal with partly filled d bands.", "r²SCAN": {"program": "VASP, shifted towards our DFT code", "charge": -3, "energy_eV": 7.37}, "HSE06": {"program": "our DFT code", "charge": -3, "energy_eV": 7.57, "by_charge_with_fermi_level_at_valence_band_top_eV": {"+3": 4.63, "+1": 7.84, "−1": 11.21, "−3": 15.71}}, "rev-vdW-DF2": {"program": "VASP, shifted towards our DFT code", "charge": -3, "energy_eV": 6.89}, "agreement": {"on_the_sign": "they agree", "spread_eV": 0.68, "spread_as_percent_of_the_mean_size": 9}}, "explaining_quantities": {"about": "These are for the first supercell, and the charges that came out stable, except those whose energy is only an estimate. Each functional relaxes from the last one's structure, and stops once it's predicted to gain under 8 meV more (16 in r²SCAN, after its first step), so distances may be a few hundredths of an Å off its own minimum, or still the last one's. One k-point can split bonds that should be equal, by as much as 6% for a soft centre in a narrow gap, and so a splitting of that size doesn't show a real distortion. A guest's move off its site may be false too. Orbitals are Kohn–Sham ones at the supercell's one k-point, which misses the band edges, and count from that functional's own valence-band top with no correction for the cell's charge, so they aren't transition levels. The nearest atoms needn't all be bonded.", "host_band_edges_on_r²SCAN's_structure_with_the_mean_potentials_aligned": {"r²SCAN": {"valence_band_top_eV": 0.0, "conduction_band_bottom_eV": 4.33}, "HSE06": {"valence_band_top_eV": -0.72, "conduction_band_bottom_eV": 4.71}}, "host_static_permittivity_in_r²SCAN_principal_values": [34.2, 39.5, 39.5], "r²SCAN": {"moments_and_shares": "within VASP's atomic spheres", "nearest_atoms_of_the_replaced_atom_Å": {"O": [1.92, 1.92, 1.92, 2.06, 2.07, 2.07]}, "by_charge": {"+3": {"nearest_atoms_Å": {"O": [2.53, 2.53, 2.6, 2.6, 2.6]}, "guest_off_its_site_Å": 0.46, "largest_move_of_a_host_atom_Å": 0.92, "the_cell's_moment_μB": 0, "highest_filled_orbital": {"eV": 0.07, "percent_on_the_guest": 1}, "lowest_empty_orbital": {"eV": 3.92, "percent_on_the_guest": 2}}, "+1": {"nearest_atoms_Å": {"O": [2.41, 2.5, 2.56, 2.57, 2.62, 2.65]}, "guest_off_its_site_Å": 0.51, "largest_move_of_a_host_atom_Å": 1.2, "the_cell's_moment_μB": 0, "highest_filled_orbital": {"eV": 0.42, "percent_on_the_guest": 2}, "lowest_empty_orbital": {"eV": 4.09, "percent_on_the_guest": 3}}, "-1": {"nearest_atoms_Å": {"O": [2.41, 2.43, 2.49, 2.49, 2.58, 2.79]}, "guest_off_its_site_Å": 0.65, "largest_move_of_a_host_atom_Å": 1.42, "the_cell's_moment_μB": 0, "highest_filled_orbital": {"eV": 0.45, "percent_on_the_guest": 2}, "lowest_empty_orbital": {"eV": 4.26, "percent_on_the_guest": 0}}, "-3": {"nearest_atoms_Å": {"O": [2.36, 2.36, 2.36, 2.57, 2.57, 2.58]}, "guest_off_its_site_Å": 0.42, "largest_move_of_a_host_atom_Å": 0.65, "the_cell's_moment_μB": 0, "highest_filled_orbital": {"eV": 0.69, "percent_on_the_guest": 8}, "lowest_empty_orbital": {"eV": 4.4, "percent_on_the_guest": 0}}}}, "HSE06": {"moments_and_shares": "Hirshfeld's and Voronoi's, in our DFT code", "nearest_atoms_of_the_replaced_atom_Å": {"O": [1.91, 1.91, 1.91, 2.06, 2.06, 2.07]}, "by_charge": {"+3": {"nearest_atoms_Å": {"O": [2.62, 2.62, 2.62]}, "guest_off_its_site_Å": 0.43, "largest_move_of_a_host_atom_Å": 0.94, "the_cell's_moment_μB": 0, "highest_filled_orbital": {"eV": 0.04, "percent_on_the_guest": 1}, "lowest_empty_orbital": {"eV": 5.45, "percent_on_the_guest": 0}}, "+1": {"nearest_atoms_Å": {"O": [2.5, 2.55, 2.58, 2.62, 2.67]}, "guest_off_its_site_Å": 0.49, "largest_move_of_a_host_atom_Å": 1.24, "the_cell's_moment_μB": 0, "highest_filled_orbital": {"eV": 0.38, "percent_on_the_guest": 2}, "lowest_empty_orbital": {"eV": 5.47, "percent_on_the_guest": 0}}, "-1": {"nearest_atoms_Å": {"O": [2.43, 2.48, 2.48, 2.6, 2.79]}, "guest_off_its_site_Å": 0.63, "largest_move_of_a_host_atom_Å": 1.43, "the_cell's_moment_μB": 0, "highest_filled_orbital": {"eV": 0.39, "percent_on_the_guest": 2}, "lowest_empty_orbital": {"eV": 5.42, "percent_on_the_guest": 0}}, "-3": {"nearest_atoms_Å": {"O": [2.35, 2.35, 2.35, 2.56, 2.56, 2.56]}, "guest_off_its_site_Å": 0.39, "largest_move_of_a_host_atom_Å": 0.64, "the_cell's_moment_μB": 0, "highest_filled_orbital": {"eV": 0.66, "percent_on_the_guest": 8}, "lowest_empty_orbital": {"eV": 5.55, "percent_on_the_guest": 0}}}}, "DD-RSH-CAM": {"moments_and_shares": "Hirshfeld's and Voronoi's, in our DFT code", "nearest_atoms_of_the_replaced_atom_Å": {"O": [1.9, 1.9, 1.91, 2.06, 2.06, 2.06]}, "by_charge": {"+3": {"nearest_atoms_Å": {"O": [2.51, 2.51, 2.51, 2.63, 2.63, 2.63]}, "guest_off_its_site_Å": 0.39, "largest_move_of_a_host_atom_Å": 0.95, "the_cell's_moment_μB": 0, "highest_filled_orbital": {"eV": 0.01, "percent_on_the_guest": 1}, "lowest_empty_orbital": {"eV": 6.61, "percent_on_the_guest": 0}}, "+1": {"nearest_atoms_Å": {"O": [2.41, 2.49, 2.54, 2.58, 2.61, 2.69]}, "guest_off_its_site_Å": 0.47, "largest_move_of_a_host_atom_Å": 1.26, "the_cell's_moment_μB": 0, "highest_filled_orbital": {"eV": 0.34, "percent_on_the_guest": 3}, "lowest_empty_orbital": {"eV": 6.61, "percent_on_the_guest": 0}}, "-1": {"nearest_atoms_Å": {"O": [2.39, 2.42, 2.48, 2.49, 2.6, 2.79]}, "guest_off_its_site_Å": 0.63, "largest_move_of_a_host_atom_Å": 1.44, "the_cell's_moment_μB": 0, "highest_filled_orbital": {"eV": 0.36, "percent_on_the_guest": 3}, "lowest_empty_orbital": {"eV": 6.54, "percent_on_the_guest": 0}}, "-3": {"nearest_atoms_Å": {"O": [2.35, 2.35, 2.35, 2.55, 2.55, 2.56]}, "guest_off_its_site_Å": 0.36, "largest_move_of_a_host_atom_Å": 0.63, "the_cell's_moment_μB": 0, "highest_filled_orbital": {"eV": 0.66, "percent_on_the_guest": 8}, "lowest_empty_orbital": {"eV": 6.67, "percent_on_the_guest": 0}}}}}, "structure": {"host": {"relaxed_in": "r²SCAN", "relaxed_by": "our DFT code", "cell": {"a": 5.137, "c": 13.801}, "sites": [["Li", "6a", 0, 0, 0], ["Ta", "6a", 0, 0, 0.2171], ["O", "18b", 0.0471, 0.3436, 0.286]], "starting_structure": "a measured one from the Crystallography Open Database"}, "defect_in_r²SCAN": {"supercell_vectors_Å": [[5.137, -8.898, 0.0], [-5.137, -8.898, 0.0], [-5.137, -2.966, -9.201]], "the_16_nearest_atoms_from_the_guest_by_charge_Å": {"+3": [["O", 0.75, -1.53, -1.86], ["O", 0.94, 1.41, -1.87], ["O", -1.7, 0.11, -1.87], ["O", -1.6, -2.0, 0.42], ["O", -0.93, 2.39, 0.42], ["O", 2.54, -0.4, 0.42], ["Li", -0.01, 0.0, -3.17], ["O", 0.76, -1.63, 2.71], ["O", 1.02, 1.48, 2.72], ["O", -1.8, 0.14, 2.72], ["Li", 2.61, -1.45, -1.34], ["Li", -2.55, -1.54, -1.35], ["Li", -0.06, 2.98, -1.35], ["Li", -0.06, -3.13, 1.26], ["Li", 2.74, 1.52, 1.27], ["Li", -2.69, 1.61, 1.27]], "+1": [["O", -0.99, 2.12, 0.55], ["O", 0.57, -1.32, -2.05], ["O", 0.79, 1.62, -1.81], ["O", -1.77, -1.81, 0.38], ["O", -1.79, 0.29, -1.89], ["O", 2.22, 0.36, 1.4], ["O", 1.62, -2.62, 0.37], ["O", 0.72, -1.52, 2.69], ["Li", -0.21, 0.16, -3.2], ["Li", -0.27, -2.95, 1.28], ["Li", 2.43, -1.36, -1.71], ["Li", -0.17, 3.1, -1.06], ["Li", -2.7, -1.31, -1.38], ["O", -1.92, 0.31, 2.77], ["Ta", 2.44, -1.62, 1.78], ["Li", -2.77, 1.75, 1.1]], "-1": [["O", -0.52, 2.28, 0.59], ["O", 2.34, 0.24, 0.61], ["O", 1.13, -1.1, -1.92], ["O", -1.39, 0.54, -1.99], ["O", -0.8, -1.84, 1.62], ["O", 1.2, 1.76, -1.8], ["O", -3.09, 0.31, 0.51], ["Li", 0.3, 0.41, -3.11], ["Li", 2.82, -1.0, -1.03], ["Li", 0.61, -2.96, 1.17], ["O", -1.63, 0.48, 2.79], ["Li", -2.28, 2.05, 1.27], ["Ta", -2.59, -0.93, 1.87], ["Li", -2.3, -1.1, -2.18], ["O", 2.27, -2.44, 0.52], ["O", -1.29, -2.66, -1.63]], "-3": [["O", 2.28, -0.12, 0.6], ["O", -1.26, -1.9, 0.59], ["O", -1.02, 2.04, 0.59], ["O", 0.79, -1.51, -1.92], ["O", -1.71, 0.08, -1.92], ["O", 0.91, 1.45, -1.93], ["Li", 2.55, -1.43, -1.1], ["Li", -2.53, -1.48, -1.1], ["Li", -0.04, 2.93, -1.1], ["Li", -0.01, 0.01, -3.14], ["Li", 0.06, -3.07, 1.2], ["O", 0.89, -1.63, 2.75], ["Li", 2.64, 1.61, 1.2], ["Li", -2.7, 1.51, 1.21], ["O", -1.88, 0.05, 2.75], ["O", 0.97, 1.61, 2.75]]}}}, "notes": {"on all the methods": ["Charges from +3 to −3 were calculated, in a supercell of 80 atoms whose images lie 10.3 Å apart. There, at one mean-value k-point, away from Γ, VASP relaxed 119 defect structures with PBEsol, and then, with r²SCAN, the best at each charge that the defect held. A relaxation stops, often at its first step in the second functional, once it is predicted to gain under 4 meV more in the first or 8 meV in the second (16 after its first step), and that gain is counted. One that runs out of steps may have up to 50 meV left. The size correction (after Kumagai and Oba) uses a static permittivity of 34 to 39 by axis. Of the structures in PBEsol, 68 began from random distortions, at charges of +3, +2, +1, 0, −1, −2 and −3, and one of these came to no usable end. Where PBEsol left other forms near the best there, the lowest few were relaxed in r²SCAN too. That stage, with its finds carried to nearby charges, lowered the first supercell's own state by 0.10 eV at +1 and 0.16 eV at 0.", "This Ba has no valence electron left to give once the defect's charge is −3, so at −1, +1 and +3 the further holes are on the host's atoms.", "Only the nearest neighbours are listed, so longer bonds may be left out.", "Every value leaves out spin–orbit coupling, which in r²SCAN narrows the host's gap by 0.12 eV (3%).", "The host was relaxed with its symmetry kept. On a coarser k-mesh that both codes took, VASP's gap with the supercell's PAW files differs from our DFT code's in HSE06 by −0.098 eV (−1.8%), and in DD-RSH-CAM by −0.198 eV (−3.0%). The conduction-band bottom is set by our DFT code's gap, so depths below it from VASP's cells would change by as much against VASP's own.", "DD-RSH-CAM's share of exact exchange comes from the electronic permittivity in r²SCAN, and wasn't made self-consistent. Fitted to the screening in the random-phase approximation on r²SCAN's bands, its inverse range is 1.42 Å⁻¹.", "The search can still miss a lower structure. In 91 settled defects of a random sample, twelve further random starting structures at each charge that they held lowered the least energy at some Fermi level by over 0.1 eV in 11, in r²SCAN's first supercell. The median of those falls was 0.4 eV (17% of the gap), and the largest 1.9 eV. Counting unstable charges too, 27 of 424 states fell by over 0.1 eV. This record's values include no such further random structures.", "At a charge of +1 and 0, the stage with random starts replaced the search's earlier state, for a gain of under 0.5 eV. That earlier state didn't go on to any larger supercell or hybrid, where it could be the lower. ", "To scale any error here, 0.1 eV is 1.8% of this crystal's gap in HSE06. The tests and other runs of ours that the methods' notes cite mostly used earlier builds of the programs."], "on r²SCAN": ["Aligned by the mean electrostatic potential, HSE06's valence-band top lies 0.72 eV below r²SCAN's, and its conduction-band bottom 0.38 eV above r²SCAN's, whose gap is 4.33 eV with the supercell's settings. Unless it is said below, a deep level stays put while those edges move, so its depth changes by that edge's shift.", "With r²SCAN, VASP also relaxed the states that are stable or nearly so in a larger supercell, of 190 atoms whose images lie 13.7 Å apart, and corrected them likewise. That changed their energies by −0.14 eV at +3, −0.05 eV at +2, +0.12 eV at +1, +0.05 eV at 0, −0.09 eV at −1, −0.18 eV at −2, −0.20 eV at −2 with the hole trapped and −0.27 eV at −3. The results include those changes, while the structures and the relaxation that follows a capture are the first cell's. Any other charge takes the change of the nearest one that was repeated without a trapped carrier. Counting from the valence-band top, the first cell alone gave (+3/+1) at 1.39 eV; (+1/−1) at 1.67 eV; (−1/−3) at 2.21 eV. A still larger cell might move (+3/+1), (+1/−1) and the formation energy by up to as much again, either way.", "The level (+3/+1) takes more than one electron at once, but there the charge +2 lies 0.08 eV higher, so near that a negative U isn't shown. The level (+1/−1) takes more than one electron at once (negative U), and there the charge 0 lies 0.12 eV higher. The level (−1/−3) takes more than one electron at once, but there the charge −2 lies 0.10 eV higher with its hole self-trapped (and its self-interaction taken out), so near that a negative U isn't shown.", "At a charge of −3, it has 6 O at 2.36 to 2.58 Å, where Ta had 6 O at 1.91 to 2.07 Å, and lies 0.4 Å off the site. At a charge of −1, it has 6 O at 2.41 to 2.79 Å, where Ta had 6 O at 1.91 to 2.07 Å, and lies 0.7 Å off the site, and one O atom has moved 1.4 Å away from the defect's site, and two O have formed a bond of 1.49 Å. At a charge of +1, it has 6 O at 2.41 to 2.65 Å, where Ta had 6 O at 1.91 to 2.07 Å, and lies 0.5 Å off the site, and 2 O atoms have moved 0.9 to 1.2 Å away from the defect's site, and two O have formed a bond of 1.50 Å.", "The following capture's numbers are only for information, and aren't settled, since one of its two states is never stable. At a charge of −2 the defect can capture an electron from the conduction-band bottom, which frees 3.42 eV. The atoms then move, by 3.4 amu^½ Å in mass-weighted distance, and give 1.53 eV to phonons, so the emission peaks at 1.89 eV. Of that relaxation, 0.48 eV is the correction for the cell's size, mostly for the ions' polarisation beyond it. The motion and its forces are only those within the cell. By the forces that set off that motion, the phonons' mean energy is 63 meV, and so the Huang–Rhys factor is 24. That makes the band 0.73 eV wide at half its height in the cold, and 0.80 eV at 300 K. The two states' parabolas cross 0.58 eV up, which is the classical barrier to capture without light. Any error in HSE06's gap passes into these energies. This capture is at the level (−2/−3), 2.02 eV above the valence-band top and 3.42 eV below the conduction-band bottom. That isn't among the levels above, since the state at a charge of −2 misses being stable by 0.10 eV where it comes nearest. In that state the hole traps itself. It is shared by two O, which close from 2.44 to 2.17 Å and hold 55% and 26% of its orbital.", "With the Fermi level at the valence-band top, the formation energy is 10.96 eV at a charge of −2. By these runs that charge is never stable.", "O₂ is taken as no richer than at 1000 K and 1 bar, and all else is at 0 K. With the Fermi level less than 1.11 eV below the conduction-band bottom its energy is below zero, so it would form until it had pushed the Fermi level back.", "The supercell's shape and volume were held, and the strain around this Ba reaches its images, so the formation energies may be too high or too low.", "In such a compound of Ta, HSE06's gap may be too wide as well as too narrow, and the levels' depths err with it. The edges' error also passes into the formation energies of charged states, and of those with a shallow or localised carrier.", "At a charge of +3, some of the holes are in a bond between the host's own O atoms. In r²SCAN the lowest such bond that we found in the perfect crystal, calculated likewise, has its own level (+2/0) 0.78 eV above the valence-band top. To move two of the defect's holes into one far away would cost 1.49 eV at +3. The perfect crystal wasn't tried with several such bonds, which may attract each other, so a level at which a second one forms may still be the host's.", "The chemical potentials rest on energies at 0 K in r²SCAN, by our DFT code, of the elements, the host and any competing phases, each relaxed within its symmetry and searched for lower magnetic states in small cells. Those phases were picked from lists of known and predicted crystals by earlier calculations and learned potentials' estimates, so one may have been missed. Unmeasured cells that seem to be only the host with a little of the guest weren't counted.", "The potentials depend on a compound of which our lists have no measured structure. If it isn't really so stable, the defect would usually cost less.", "Between the charges +3 and +1 this Ba's Bader charge changes by only 0.03 e, so the carriers that make that difference probably lie mostly on the host's atoms.", "Between the charges +1 and −1 this Ba's Bader charge changes by only 0.04 e, so the carriers that make that difference probably lie mostly on the host's atoms.", "Between the charges −1 and −3 this Ba's Bader charge changes by only 0.04 e, so the carriers that make that difference probably lie mostly on the host's atoms."], "on HSE06": ["Our DFT code then relaxed the perfect cell and eight of the defect's structures in HSE06, on the same lattice. The perfect cell's atoms moved by up to 0.02 Å, which gained 0.08 eV, and the defect's structures were given the same moves beforehand. The valence-band top and the gap of 5.43 eV are HSE06's by our DFT code for the crystal's own cell, whose atoms were relaxed likewise, but on a k-mesh and with its symmetry kept. That narrowed the gap by 0.01 eV.", "At each structure's end our DFT code searched for a lower electronic state, with the net spin free. The atoms were held in that search, so it can miss a state that is lower only once they have moved. For the states that count it found none more than 0.03 eV lower.", "With r²SCAN, VASP also relaxed the states that are stable or nearly so in a larger supercell, of 190 atoms whose images lie 13.7 Å apart, and corrected them likewise. That changed their energies by −0.14 eV at +3, −0.05 eV at +2, +0.12 eV at +1, +0.05 eV at 0, −0.09 eV at −1, −0.20 eV at −2 and −0.27 eV at −3. HSE06 wasn't run in that cell, and its energies at those charges are given the same changes. A still larger cell might move a level by up to as much again, either way. Any other charge takes the change of the nearest one that was repeated without a trapped carrier. Where its own hole is spread and not trapped, that state takes the change of the one without it.", "As the Fermi level rises through the gap, the defect's charge goes from +3 to +1, then −1, then −3. (+3/+1) lies 1.60 eV above the valence-band top and 3.83 eV below the conduction-band bottom. It takes more than one electron at once (negative U), and there the charge +2 lies 0.27 eV higher. (+1/−1) lies 1.69 eV above the valence-band top and 3.74 eV below the conduction-band bottom. It takes more than one electron at once (negative U), and there the charge 0 lies 0.31 eV higher. (−1/−3) lies 2.25 eV above the valence-band top and 3.18 eV below the conduction-band bottom. It takes more than one electron at once (negative U), and there the charge −2 lies 0.40 eV higher.", "Counting from the valence-band top, the study from r²SCAN's energies, in HSE06's gap of 5.44 eV on r²SCAN's structure, has (+3/+1) at 1.52 eV; (+1/−1) at 1.57 eV; (−1/−3) at 2.12 eV.", "At a charge of −3, it has 6 O at 2.35 to 2.56 Å, where Ta had 6 O at 1.90 to 2.07 Å, and lies 0.4 Å off the site. At a charge of −1, it has 6 O at 2.40 to 2.79 Å, where Ta had 6 O at 1.90 to 2.07 Å, and lies 0.6 Å off the site, and one O atom has moved 1.4 Å away from the defect's site, and two O have formed a bond of 1.45 Å. At a charge of +1, it has 6 O at 2.40 to 2.67 Å, where Ta had 6 O at 1.90 to 2.07 Å, and lies 0.5 Å off the site, and 2 O atoms have moved 0.9 to 1.2 Å away from the defect's site, and two O have formed a bond of 1.45 Å.", "The defect's own relaxation in HSE06 gained 0.06 eV at +3, 0.05 eV at +2, 0.06 eV at +1, 0.04 eV at 0, 0.04 eV at −1, 0.03 eV at −2 and 0.02 eV at −3.", "The following capture's numbers are only for information, and aren't settled, since one of its two states isn't counted as stable. At a charge of −1 the defect can capture an electron from the conduction-band bottom, which frees 2.78 eV. Its luminescence isn't settled, since with the atoms held the charge of −2 didn't stay on the defect, so these numbers are only for information. The atoms then move, by 9.2 amu^½ Å in mass-weighted distance, and give 2.85 eV to phonons, which is more than that, so it gives off no light. Of that relaxation, 0.18 eV is the correction for the cell's size, mostly for the ions' polarisation beyond it. The motion and its forces are only those within the cell. By the forces that set off that motion, the phonons' mean energy is 14 meV, and so the Huang–Rhys factor is 208. The two states' parabolas cross 0.00 eV up, which is the classical barrier to capture without light. Any error in HSE06's gap passes into these energies. This capture is at the level (−1/−2), 2.65 eV above the valence-band top and 2.78 eV below the conduction-band bottom. That isn't among the levels above, since the state at a charge of −2 misses being stable by 0.40 eV where it comes nearest. In that state, with one unpaired electron and 88% of the atoms' spin on two O, it has 6 O at 2.35 to 2.60 Å, where Ta had 6 O at 1.90 to 2.07 Å, and lies 0.4 Å off the site, and one O atom has moved 0.8 Å away from the defect's site.", "In such a compound of Ta, HSE06's gap may be too wide as well as too narrow, and the levels' depths err with it.", "The search didn't go past a charge of +3, at which two O are bonded to each other. Such a state can often take a further hole, so a higher charge may be stable.", "At a charge of +3, some of the holes are in a bond between the host's own O atoms. In HSE06 the lowest such bond that we found in the perfect crystal, calculated likewise, has its own level (+2/0) 0.88 eV above the valence-band top. To move two of the defect's holes into one far away would cost 1.44 eV at +3. The perfect crystal wasn't tried with several such bonds, which may attract each other, so a level at which a second one forms may still be the host's."], "on DD-RSH-CAM": ["Our DFT code then relaxed the perfect cell and eight of the defect's structures in DD-RSH-CAM, on the same lattice. The perfect cell's atoms moved by up to 0.04 Å, which gained 0.30 eV, and the defect's structures were given the same moves beforehand. The valence-band top and the gap of 6.54 eV are DD-RSH-CAM's by our DFT code for the crystal's own cell, whose atoms were relaxed likewise, but on a k-mesh and with its symmetry kept. That narrowed the gap by 0.01 eV. DD-RSH-CAM's share of exact exchange falls from 100% at short range to 22% at long range, which is the inverse of the crystal's electronic permittivity, and is half way between at 0.3 Å. Where a band edge is made of d levels whose shell isn't full, DD-RSH-CAM's gap can be far too wide: by 1 to 3 eV in the monoxides from MnO to NiO (Liu et al., 2020, J. Phys.: Condens. Matter 32, 015502). In our tests it is 0.7 eV too wide in TiO₂, whose shell is empty, and in LiCoO₂, whose cobalt has no moment, it is 6.5 eV where HSE06 gives 4.2.", "At each structure's end our DFT code searched for a lower electronic state, with the net spin free. The atoms were held in that search, so it can miss a state that is lower only once they have moved. For the states that count it found none more than 0.03 eV lower.", "With r²SCAN, VASP also relaxed the states that are stable or nearly so in a larger supercell, of 190 atoms whose images lie 13.7 Å apart, and corrected them likewise. That changed their energies by −0.14 eV at +3, −0.05 eV at +2, +0.12 eV at +1, +0.05 eV at 0, −0.09 eV at −1, −0.20 eV at −2 and −0.27 eV at −3. DD-RSH-CAM wasn't run in that cell, and its energies at those charges are given the same changes. A still larger cell might move a level by up to as much again, either way. Any other charge takes the change of the nearest one that was repeated without a trapped carrier. Where its own hole is spread and not trapped, that state takes the change of the one without it.", "As the Fermi level rises through the gap, the defect's charge goes from +3 to +1, then −1, then −3. (+3/+1) lies 2.40 eV above the valence-band top and 4.14 eV below the conduction-band bottom. It takes more than one electron at once (negative U), and there the charge +2 lies 0.15 eV higher. (+1/−1) lies 2.50 eV above the valence-band top and 4.04 eV below the conduction-band bottom. It takes more than one electron at once (negative U), and there the charge 0 lies 0.22 eV higher. (−1/−3) lies 3.08 eV above the valence-band top and 3.47 eV below the conduction-band bottom. It takes more than one electron at once (negative U), and there the charge −2 lies 0.36 eV higher.", "Counting from the valence-band top, the study from r²SCAN's energies, in HSE06's gap of 5.4 eV, has (+3/+1) at 1.52 eV; (+1/−1) at 1.57 eV; (−1/−3) at 2.12 eV. That puts (+3/+1) 3.92 eV, (+1/−1) 3.87 eV and (−1/−3) 3.32 eV below HSE06's conduction-band bottom.", "At a charge of −3, it has 6 O at 2.35 to 2.56 Å, where Ta had 6 O at 1.90 to 2.07 Å, and lies 0.4 Å off the site. At a charge of −1, it has 6 O at 2.39 to 2.79 Å, where Ta had 6 O at 1.90 to 2.07 Å, and lies 0.6 Å off the site, and one O atom has moved 1.4 Å away from the defect's site, and two O have formed a bond of 1.43 Å. At a charge of +1, it has 6 O at 2.41 to 2.69 Å, where Ta had 6 O at 1.90 to 2.07 Å, and lies 0.5 Å off the site, and one O atom has moved 1.3 Å away from the defect's site, and two O have formed a bond of 1.44 Å. At a charge of +3, it has 6 O at 2.51 to 2.63 Å, where Ta had 6 O at 1.90 to 2.07 Å, and lies 0.4 Å off the site, and 3 O atoms have moved 0.9 to 1.0 Å away from the defect's site, and two O have formed a bond of 1.44 Å.", "The defect's own relaxation in DD-RSH-CAM gained 0.15 eV at +3, 0.15 eV at +2, 0.15 eV at +1, 0.12 eV at 0, 0.11 eV at −1, 0.09 eV at −2 and 0.06 eV at −3.", "The following capture's numbers are only for information, and aren't settled, since one of its two states isn't counted as stable. At a charge of −2 the defect can capture a hole from the valence-band top, which frees 3.44 eV. The atoms then move, by 9.2 amu^½ Å in mass-weighted distance, and give 3.50 eV to phonons, which is more than that, so it gives off no light. Of that relaxation, 0.37 eV is the correction for the cell's size, mostly for the ions' polarisation beyond it. The motion and its forces are only those within the cell. Any error in DD-RSH-CAM's gap passes into these energies. So this capture's relaxation may include a step from one well to another, which one pair of parabolas doesn't describe, and no phonon energy, Huang–Rhys factor, barrier or width is given. This capture is at the level (−1/−2), 3.44 eV above the valence-band top and 3.10 eV below the conduction-band bottom. That isn't among the levels above, since the state at a charge of −2 misses being stable by 0.36 eV where it comes nearest. In that state, with one unpaired electron and 63% of the atoms' spin on one O, it has 6 O at 2.34 to 2.59 Å, where Ta had 6 O at 1.90 to 2.07 Å, and lies 0.4 Å off the site, and 2 O atoms have moved 0.6 to 0.8 Å away from the defect's site.", "The search didn't go past a charge of +3, at which two O are bonded to each other. Such a state can often take a further hole, so a higher charge may be stable.", "At a charge of +3, some of the holes are in a bond between the host's own O atoms. In DD-RSH-CAM the lowest such bond that we found in the perfect crystal, calculated likewise, has its own level (+2/0) 1.66 eV above the valence-band top. To move two of the defect's holes into one far away would cost 1.48 eV at +3. The perfect crystal wasn't tried with several such bonds, which may attract each other, so a level at which a second one forms may still be the host's."]}, "run_times": ["HSE06 single point, with a search for lower states, in our DFT code, 2 runs (80 atoms): 482 to 563 s each on 8 vCPUs (AMD EPYC).", "HSE06 relaxation, with a search for lower states, in our DFT code, 9 runs (80 atoms): 239 to 1,065 s each on 8 vCPUs (AMD EPYC, Intel Xeon).", "HSE06 band edges of the host in our DFT code (10 atoms): 16 s on 16 vCPUs (AMD EPYC).", "HSE06 relaxation of the host's own cell in our DFT code (10 atoms): 72 s on 8 vCPUs (Intel Xeon).", "HSE06 band edges of the host in our DFT code (10 atoms): 183 s on 8 vCPUs (Intel Xeon).", "DD-RSH-CAM single point, with a search for lower states, in our DFT code, 2 runs (80 atoms): 353 to 613 s each on 8 vCPUs (AMD EPYC).", "DD-RSH-CAM relaxation, with a search for lower states, in our DFT code, 9 runs (80 atoms): 610 to 3,490 s each on 8 vCPUs (AMD EPYC, Intel Xeon).", "DD-RSH-CAM band edges of the host in our DFT code (10 atoms): 32 s on 16 vCPUs (AMD EPYC).", "DD-RSH-CAM relaxation of the host's own cell in our DFT code (10 atoms): 115 s on 8 vCPUs (AMD EPYC).", "DD-RSH-CAM band edges of the host in our DFT code (10 atoms): 120 s on 8 vCPUs (AMD EPYC).", "HSE06 single point of a reference in our DFT code, 2 runs (1 atoms): 19 to 27 s each on 8 vCPUs (AMD EPYC).", "r²SCAN single point, with a search for lower states, in our DFT code, 5 runs (80 atoms): 61 to 217 s each on 8 vCPUs (AMD EPYC, Intel Xeon).", "r²SCAN single point of a reference in our DFT code, 2 runs (1 atoms): 2 to 4 s each on 8 vCPUs (AMD EPYC).", "G₀W₀ of the host in our DFT code (10 atoms): 7 s on 16 vCPUs (AMD EPYC).", "G₀W₀ of a doped supercell in our DFT code, 3 runs (80 atoms): 90 to 302 s each on 16 vCPUs (AMD EPYC)."]}